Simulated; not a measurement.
{"material": "amorphous Lu₀.₇Al₀.₃O₁.₅ on GaN", "family": "amorphous insulators on GaN and silicon carbide", "design": {"channel": "GaN", "host": "Lu", "guest": "Al", "share": 0.3, "nitrogen": 0}, "what": "one cell of amorphous Lu₀.₇Al₀.₃O₁.₅", "formula": "Al12Lu28O60", "method": "Quenched from the melt with the learned potential PET-MAD, which also gave the vibrations, and relaxed with its cell in r²SCAN (our DFT code). The gap with vibrations is from one snapshot, so its difference from the gap at rest is noisy. A gap is at Γ. It passes over one filled level for every 20 anions, and up to as many empty ones that are spread over fewer than ten atoms. The optical permittivity is from r²SCAN in VASP.", "check_against_measurements": {"summary": "Barriers for holes were compared with 18 photoemission values from three groups, mostly of simple oxides on GaN. A change of insulator within one group's values was 0.63 eV off, against 1.03 eV for predicting no change, but among the metal oxides alone it was hardly better than predicting no change. Barriers for electrons failed the same check (1.6 eV off, no better than no change), and oxynitrides, the interface's own dipole and the other properties are unchecked.", "properties": {"barrier for holes": {"bar": "missed, with an error in a change of 0.63 eV, where 0.5 was allowed and predicting no change gives 1.03", "least_change_taken_as_resolved": "0.65 eV"}}, "failed": {"barrier for electrons": "an error in a change of 1.63 eV, against a bar of 0.50 and 1.60 for predicting no change"}}, "known_limit": "Against 12 measured cases on GaN and SiC, ten of this method's conduction edges were within about 0.8 eV, as often high as low. MgO's was about 3 eV too low, and that of an oxide of Al and Ti 1.5 eV too high. So a change in the barrier for electrons between insulators was no better than predicting none.", "caveats": ["By our own rule, a cell is partly crystallised if its cations' strongest Bragg peak is over half a perfect crystal's. Glassy ones have 0.15 to 0.4 of it, and some lie between.", "The hybrid's gaps of these glasses can miss those of real films by about 2 eV either way. Silica's is 9.9 eV against a measured 8.9 (Afanas'ev and Stesmans, 2000), and MgO's barriers on GaN are 2.3 eV for holes and 0.1 for electrons, against a measured 1.2 and 2.8 (Supardan and colleagues, 2019)."], "quench_ps": 13.8, "partly_crystallised": false, "density_g_cm3": 7.69, "optical_permittivity_zz": 3.372, "gap_ev": {"r2scan": 4.135, "hse06": 5.28, "dielectric_dependent_pbe0": 6.464, "dielectric_dependent_pbe0_with_vibrations": 6.227}, "cations": {"Al": {"anions_around": 4.25, "median_bond_angstrom": 1.782}, "Lu": {"anions_around": 6.321, "median_bond_angstrom": 2.24}}, "largest_force_left_ev_angstrom": 0.033, "structure_from_learned_potential": {"lattice_angstrom": [[11.032, 0.0, 0.0], [0.0, 11.032, 0.0], [0.0, 0.0, 11.032]], "sites_fractional": [["O", 0.1727, 0.8824, 0.1694], ["Lu", 0.444, 0.4584, 0.8755], ["O", 0.3752, 0.1385, 0.323], ["O", 0.4894, 0.4141, 0.6966], ["Lu", 0.6243, 0.3681, 0.1013], ["Lu", 0.7825, 0.424, 0.4927], ["O", 0.8082, 0.6839, 0.9282], ["Lu", 0.397, 0.5051, 0.1804], ["O", 0.9953, 0.7156, 0.077], ["O", 0.8508, 0.8352, 0.2355], ["Al", 0.542, 0.687, 0.0488], ["O", 0.7732, 0.3152, 0.2592], ["Lu", 0.5556, 0.9802, 0.0221], ["O", 0.9829, 0.4863, 0.9345], ["O", 0.9928, 0.9872, 0.9658], ["Al", 0.912, 0.5985, 0.0116], ["Al", 0.1305, 0.1719, 0.742], ["Lu", 0.1921, 0.977, 0.9814], ["O", 0.6566, 0.1473, 0.1069], ["Lu", 0.3572, 0.207, 0.1392], ["O", 0.3782, 0.5519, 0.3679], ["O", 0.4769, 0.9624, 0.5174], ["Lu", 0.2067, 0.6237, 0.4218], ["Al", 0.1453, 0.4383, 0.1807], ["O", 0.488, 0.9168, 0.817], ["O", 0.0626, 0.2463, 0.8696], ["O", 0.179, 0.1306, 0.1176], ["O", 0.2187, 0.4977, 0.0509], ["O", 0.2315, 0.8015, 0.9233], ["Lu", 0.163, 0.4384, 0.8629], ["Lu", 0.6589, 0.887, 0.2868], ["O", 0.0105, 0.0931, 0.6626], ["Al", 0.7582, 0.1554, 0.2342], ["O", 0.6947, 0.0738, 0.357], ["O", 0.7706, 0.4399, 0.6891], ["O", 0.1506, 0.4388, 0.4585], ["O", 0.4387, 0.3554, 0.0446], ["O", 0.8043, 0.1891, 0.804], ["O", 0.5809, 0.5513, 0.119], ["Lu", 0.1975, 0.7051, 0.0822], ["Lu", 0.6959, 0.5889, 0.8072], ["Al", 0.369, 0.3107, 0.6511], ["Al", 0.0694, 0.367, 0.5699], ["O", 0.1933, 0.2539, 0.6099], ["O", 0.9637, 0.844, 0.6822], ["O", 0.0255, 0.339, 0.1676], ["Lu", 0.5979, 0.8915, 0.6598], ["O", 0.7501, 0.9947, 0.9433], ["Lu", 0.8608, 0.7801, 0.5315], ["Lu", 0.8409, 0.123, 0.5255], ["O", 0.7522, 0.9953, 0.6456], ["O", 0.3132, 0.796, 0.3928], ["O", 0.519, 0.364, 0.2757], ["O", 0.2935, 0.5649, 0.8076], ["O", 0.4961, 0.9505, 0.2093], ["O", 0.1265, 0.5836, 0.2503], ["O", 0.3951, 0.3219, 0.4884], ["Lu", 0.8437, 0.8491, 0.0381], ["Al", 0.6041, 0.6649, 0.5302], ["O", 0.5787, 0.1654, 0.8843], ["O", 0.5252, 0.6528, 0.8875], ["O", 0.3913, 0.6913, 0.1062], ["Al", 0.7278, 0.1585, 0.948], ["O", 0.2609, 0.3492, 0.2407], ["O", 0.8299, 0.2847, 0.022], ["Lu", 0.2298, 0.2414, 0.4024], ["O", 0.602, 0.5155, 0.48], ["Al", 0.479, 0.438, 0.4127], ["Lu", 0.9412, 0.6604, 0.2794], ["O", 0.8588, 0.5966, 0.4413], ["Lu", 0.0148, 0.9539, 0.291], ["O", 0.0468, 0.7665, 0.4193], ["O", 0.8537, 0.53, 0.1462], ["O", 0.4668, 0.1764, 0.6512], ["Lu", 0.4053, 0.0995, 0.8172], ["O", 0.9214, 0.9621, 0.4583], ["O", 0.6646, 0.7844, 0.4429], ["Lu", 0.5231, 0.1482, 0.4576], ["O", 0.6815, 0.2491, 0.5342], ["Lu", 0.0085, 0.1712, 0.052], ["O", 0.6425, 0.8097, 0.0843], ["O", 0.9027, 0.0933, 0.2027], ["O", 0.3109, 0.3035, 0.8079], ["O", 0.0427, 0.432, 0.7078], ["O", 0.703, 0.7096, 0.655], ["Lu", 0.8923, 0.9954, 0.7852], ["Lu", 0.3157, 0.9501, 0.2822], ["Lu", 0.0979, 0.9305, 0.5706], ["Al", 0.8757, 0.3749, 0.154], ["O", 0.2584, 0.8332, 0.6337], ["Al", 0.3769, 0.8365, 0.5286], ["O", 0.9379, 0.2975, 0.5108], ["O", 0.1606, 0.0393, 0.4007], ["O", 0.4737, 0.7299, 0.6014], ["O", 0.6466, 0.4167, 0.8986], ["Lu", 0.6332, 0.2842, 0.7248], ["Lu", 0.3524, 0.7457, 0.7896], ["O", 0.3772, 0.0574, 0.0084], ["Lu", 0.8979, 0.3585, 0.818], ["O", 0.2175, 0.052, 0.7963]]}, "structure_after_r2scan": {"lattice_angstrom": [[11.162, -0.256, -0.122], [-0.256, 10.961, -0.205], [-0.122, -0.205, 10.924]], "sites_fractional": [["O", 0.1752, 0.8843, 0.1633], ["Lu", 0.4457, 0.4634, 0.88], ["O", 0.3791, 0.1389, 0.3191], ["O", 0.4832, 0.4107, 0.7027], ["Lu", 0.6264, 0.3812, 0.1054], ["Lu", 0.7817, 0.4238, 0.4911], ["O", 0.809, 0.6833, 0.9295], ["Lu", 0.3973, 0.5141, 0.1828], ["O", 0.9943, 0.7183, 0.0828], ["O", 0.8488, 0.8317, 0.2391], ["Al", 0.5409, 0.6931, 0.0468], ["O", 0.7748, 0.3166, 0.2614], ["Lu", 0.5513, 0.9832, 0.0228], ["O", 0.9856, 0.4906, 0.9335], ["O", 0.9918, 0.9842, 0.967], ["Al", 0.9098, 0.5983, 0.0115], ["Al", 0.1425, 0.184, 0.7461], ["Lu", 0.1876, 0.9739, 0.9778], ["O", 0.6566, 0.1464, 0.104], ["Lu", 0.3594, 0.2129, 0.1395], ["O", 0.3789, 0.5555, 0.3755], ["O", 0.4837, 0.9594, 0.5251], ["Lu", 0.2055, 0.6322, 0.4304], ["Al", 0.1464, 0.4405, 0.193], ["O", 0.4796, 0.9126, 0.8202], ["O", 0.0652, 0.2439, 0.8793], ["O", 0.1778, 0.1318, 0.1212], ["O", 0.2182, 0.498, 0.0612], ["O", 0.2271, 0.7973, 0.9186], ["Lu", 0.1628, 0.4361, 0.8736], ["Lu", 0.6602, 0.8837, 0.2856], ["O", 0.0093, 0.1085, 0.6671], ["Al", 0.7585, 0.1541, 0.234], ["O", 0.6984, 0.0733, 0.3577], ["O", 0.7745, 0.4405, 0.6925], ["O", 0.1511, 0.4415, 0.4561], ["O", 0.4383, 0.3594, 0.0422], ["O", 0.7961, 0.1872, 0.7937], ["O", 0.5787, 0.5632, 0.122], ["Lu", 0.1946, 0.7044, 0.0802], ["Lu", 0.6956, 0.5878, 0.8037], ["Al", 0.363, 0.3059, 0.6477], ["Al", 0.0724, 0.3629, 0.5635], ["O", 0.1941, 0.2525, 0.5976], ["O", 0.9716, 0.8509, 0.6845], ["O", 0.0233, 0.3412, 0.1758], ["Lu", 0.6005, 0.8878, 0.6713], ["O", 0.7502, 0.9937, 0.9354], ["Lu", 0.8572, 0.7931, 0.5344], ["Lu", 0.8395, 0.1234, 0.5312], ["O", 0.7626, 0.9754, 0.6381], ["O", 0.3206, 0.7939, 0.3834], ["O", 0.5161, 0.3712, 0.2719], ["O", 0.2943, 0.5582, 0.8116], ["O", 0.4982, 0.9485, 0.2099], ["O", 0.1229, 0.589, 0.2556], ["O", 0.3957, 0.3197, 0.4867], ["Lu", 0.8434, 0.8529, 0.0401], ["Al", 0.6028, 0.664, 0.5282], ["O", 0.5773, 0.1609, 0.8792], ["O", 0.5267, 0.655, 0.8844], ["O", 0.3911, 0.6954, 0.0995], ["Al", 0.7268, 0.1568, 0.9429], ["O", 0.2631, 0.3528, 0.2415], ["O", 0.8334, 0.2796, 0.0178], ["Lu", 0.2317, 0.2364, 0.396], ["O", 0.6027, 0.5103, 0.4862], ["Al", 0.4743, 0.4385, 0.4136], ["Lu", 0.9395, 0.6626, 0.283], ["O", 0.8558, 0.6004, 0.4437], ["Lu", 0.0183, 0.9549, 0.2941], ["O", 0.0484, 0.7761, 0.4189], ["O", 0.8466, 0.5248, 0.1406], ["O", 0.4586, 0.175, 0.6491], ["Lu", 0.4002, 0.0924, 0.8121], ["O", 0.9285, 0.9704, 0.4599], ["O", 0.6612, 0.7798, 0.4383], ["Lu", 0.5235, 0.1428, 0.4587], ["O", 0.6793, 0.246, 0.5379], ["Lu", 0.0093, 0.1699, 0.057], ["O", 0.6439, 0.8182, 0.0808], ["O", 0.8982, 0.0881, 0.2011], ["O", 0.2936, 0.2876, 0.8016], ["O", 0.0523, 0.4183, 0.7093], ["O", 0.7018, 0.7129, 0.6566], ["Lu", 0.8983, 0.001, 0.7857], ["Lu", 0.3204, 0.9478, 0.2784], ["Lu", 0.1078, 0.9395, 0.5815], ["Al", 0.8764, 0.3725, 0.154], ["O", 0.2585, 0.8133, 0.6206], ["Al", 0.3833, 0.8306, 0.5251], ["O", 0.9334, 0.3006, 0.5059], ["O", 0.1697, 0.0368, 0.4044], ["O", 0.4751, 0.7267, 0.6003], ["O", 0.6442, 0.4209, 0.9016], ["Lu", 0.6279, 0.2864, 0.7276], ["Lu", 0.3497, 0.7413, 0.7881], ["O", 0.3732, 0.059, 0.0061], ["Lu", 0.9032, 0.3537, 0.812], ["O", 0.2092, 0.0424, 0.7782]]}, "run_times": ["r²SCAN and HSE06 on the channel's crystal in our DFT code (4 atoms): 11 s on 16 vCPUs (Intel Xeon).", "melt, quench and vibrations of the glass with PET-MAD, 6 runs (100 atoms): 756 to 827 s each on 4 vCPUs (Intel Xeon).", "r²SCAN relaxation of the glass in our DFT code, 6 runs (100 atoms): 204 to 992 s each on 16 vCPUs (AMD EPYC, Intel Xeon).", "levels of the glass in our DFT code, once with HSE06 and twice with dielectric-dependent PBE0, 6 runs (100 atoms): 397 to 577 s each on 16 vCPUs (AMD EPYC).", "melt and quench of the insulator on the channel with PET-MAD, 10 runs (287 atoms): 1,180 to 1,779 s each on 16 vCPUs (AMD EPYC).", "r²SCAN relaxation of the stack in our DFT code, 10 runs (377 atoms): 473 to 991 s each on 16 vCPUs (Intel Xeon)."]}